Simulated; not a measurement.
{"formula": "La2Si2O7", "space_group": "P1", "property": "point defect", "of": {"defect": "O vacancy", "site": ["O", "1a", 0.6385, 0.0407, 0.01]}, "method": {"name": "HSE06 supercell at one k-point, with the atoms held where r²SCAN left them after a search in PBEsol, and corrected for its size", "program": "VASP 6.6.1, with our DFT code for the band gap and the permittivities, and pydefect 0.10.1 for the correction", "known_error": "Seven anion vacancies' levels were 0.5 eV from measured ones on average."}, "notes": ["Charges from +2 to −2 were calculated, in a supercell of 66 atoms whose images lie 9.6 Å apart. There, at one mean-value k-point, away from Γ, VASP relaxed eleven defect structures with PBEsol, and then, with r²SCAN, the best at each charge that the defect held. A relaxation stops, often at its first step in the second functional, once it is predicted to gain under 4 meV more in the first or 8 meV in the second, and that gain is counted. One that runs out of steps may have up to 50 meV left. The size correction (after Kumagai and Oba) uses a static permittivity of 11.5 to 14.9 by axis. Of three sites it is on the one that is lowest at a charge of +2, by 0.43 and 1.79 eV in PBEsol. Its other charges were started only there, and on another site its levels may differ. Of the 14 sites that O has, only three were calculated.", "Only the nearest neighbours are listed, so longer bonds may be left out.", "The remaining notes are on the crystal's structure and ground state.", "The gap in r²SCAN is typically 20 to 30% too narrow, by our tests."], "caution": "Some of these results are doubtful; see the notes after them.", "values": {"host_band_gap_eV": 6.16, "stable_charges": [2, 0, -1], "transition_levels": [{"charges": "+2/0", "above_valence_band_eV": 3.64, "below_conduction_band_eV": 2.52}, {"charges": "0/-1", "above_valence_band_eV": 5.82, "below_conduction_band_eV": 0.34}]}, "structure": {"cell": {"a": 6.768, "b": 6.952, "c": 6.988, "alpha": 63.68, "beta": 88.03, "gamma": 88.82}, "sites": [["La", "1a", 0, 0, 0], ["La", "1a", 0.0624, 0.5271, 0.481], ["La", "1a", 0.3081, 0.003, 0.4921], ["La", "1a", 0.5745, 0.4412, 0.8538], ["Si", "1a", 0.1111, 0.4818, 0.9661], ["Si", "1a", 0.4614, 0.8725, 0.0539], ["Si", "1a", 0.5766, 0.4371, 0.3561], ["Si", "1a", 0.8082, 0.0183, 0.497], ["O", "1a", 0.0267, 0.6077, 0.0987], ["O", "1a", 0.2397, 0.6227, 0.7421], ["O", "1a", 0.2565, 0.2794, 0.0967], ["O", "1a", 0.3138, 0.9631, 0.857], ["O", "1a", 0.3205, 0.8202, 0.2652], ["O", "1a", 0.3667, 0.3552, 0.4779], ["O", "1a", 0.5556, 0.6257, 0.107], ["O", "1a", 0.6385, 0.0407, 0.01], ["O", "1a", 0.6437, 0.8488, 0.6441], ["O", "1a", 0.6755, 0.2317, 0.3233], ["O", "1a", 0.7085, 0.5079, 0.4982], ["O", "1a", 0.9316, 0.3906, 0.874], ["O", "1a", 0.9541, 0.9165, 0.3747], ["O", "1a", 0.9636, 0.1155, 0.6073]], "relaxed_in": "r²SCAN", "starting_structure": "a guess, made by putting other elements into another crystal's structure, and relaxing or resizing it with learned potentials"}, "ground_state": {"method": "r²SCAN", "program": "our DFT code", "energy_above_hull_meV_per_atom": 18, "magnetic_order": "none"}, "notes_on_the_results": {"notes": ["VASP then ran HSE06 on four of the defect's structures and on the perfect cell, with the atoms held. Those are the states that were stable in r²SCAN or might become so, and the hybrid hasn't tested any other charge. The valence-band top is the perfect cell's highest level, moved by r²SCAN's step from its k-point to the true top, and the gap of 6.2 eV is HSE06's by our DFT code.", "As the Fermi level rises through the gap, the defect's charge goes from +2 to 0, then −1. (+2/0) lies 3.64 eV above the valence-band top and 2.52 eV below the conduction-band bottom. It takes more than one electron at once (negative U), and there the charge +1 lies 0.40 eV higher. (0/−1) lies 5.82 eV above the valence-band top and 0.34 eV below the conduction-band bottom.", "Counting from the valence-band top, the study from r²SCAN's energies, in the same gap, has (+2/0) at 3.52 eV; (0/−1) at 5.69 eV. Not all of that study's levels are settled.", "At a charge of +2, one Si atom nearby moves 1.1 Å away from the site, and then has 4 O at 1.58 to 1.76 Å. At a charge of 0, its nearest Si (at first 1.62 Å away) moves about 0.2 Å inwards. At a charge of −1, with one unpaired electron and 76% of the atoms' spin on two La, its nearest Si (at first 1.62 Å away) moves about 0.2 Å inwards.", "Much of the conduction-band bottom lies on La, whose 4f levels r²SCAN misplaces, so the defect's levels are less sure than usual.", "HSE06 often makes so wide a gap too narrow, by a few tenths of an eV or, in the widest, by over 2 eV, so levels may lie further from one edge or both than is given, and one just inside the true gap may be missed.", "The remaining notes are on the crystal's structure and ground state.", "The crystal lies 18 meV per atom above another structure of this formula, in space group P4_1."]}, "run_times": {"this_property": ["Our DFT code, r²SCAN single point (22 atoms, 36 k-points): 34 s on 4 vCPUs (Intel Xeon).", "Our DFT code, HSE06 single point with band energies (22 atoms, 3×3×3 k-mesh, bands at 2 k-points): 97 s on 16 vCPUs (AMD EPYC).", "Our DFT code, r²SCAN single point with band energies (22 atoms, 72 k-points, bands at 4 k-points): 18 s on 16 vCPUs (Intel Xeon).", "Our DFT code, r²SCAN DFPT Γ-point phonons, permittivity and Born charges with their ground state (22 atoms, 36 k-points, further k-points of its own for the field's response): 75 s on 16 vCPUs (AMD EPYC).", "pydefect, finite-size charge corrections, 15 runs: 1 to 5 s each on 4 vCPUs, summing to 37 s.", "Its runs, timed or not, include those on the perfect crystal, and the semilocal search for the defect's structures."]}}